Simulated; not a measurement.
{"formula": "C12H9N3O2S", "space_group": "P-1", "property": "effective masses", "method": {"name": "r²SCAN+rVV10 without spin–orbit coupling or phonons, as the bare bands' conductivity masses, averaged over each edge's carriers at 300 K", "program": "The DFT code and BoltzTraP2 26.3.1"}, "notes": ["A carrier's mass is the harmonic mean over directions.", "The distance to the next band is the least at one k-point, among the states within 0.1 eV of the edge.", "A density-of-states mass gives the effective density of states at 300 K, and can lie under the conductivity mass where a band isn't parabolic.", "Values are capped at 50 mₑ. A heavier mass is only rough, and the interpolation's noise can make it far too light.", "Coordinates of k are in the reciprocal axes of the conventional cell.", "The remaining notes are on the crystal's structure and ground state.", "In a crystal of molecules, the gap in r²SCAN+rVV10 was typically 35 to 45% narrower than by G₀W₀ in our tests."], "values": {"electron_mass_mₑ": 9.7, "electron_masses_by_direction_mₑ": {"at 12° from b": 4.4, "at 22° from the normal to the bc plane": 15, "at 2° from the normal to the ab plane": "over 50"}, "electron_density_of_states_mass_mₑ": 8.3, "effective_density_of_conduction_states_at_300_K_per_cm3": 6e+20, "conduction_bottom_at": "Γ", "distance_to_the_next_conduction_band_eV": 0.11, "hole_mass_mₑ": 21, "hole_masses_by_direction_mₑ": {"at 12° from c": 11, "at 7° from the normal to the bc plane": 31, "at 20° from the normal to the ac plane": 46}, "hole_density_of_states_mass_mₑ": 15, "effective_density_of_valence_states_at_300_K_per_cm3": 1.4e+21, "valence_top_at": "zone-boundary point k = (0.5, 0.5, 0.5)", "distance_to_the_next_valence_band_eV": 0.0}, "structure": {"cell": {"a": 7.171, "b": 8.732, "c": 9.579, "alpha": 81.41, "beta": 70.75, "gamma": 67.93}, "sites": [["C", "2i", 0.0035, 0.2032, 0.4983], ["C", "2i", 0.0328, 0.7059, 0.6267], ["C", "2i", 0.0986, 0.7267, 0.3616], ["C", "2i", 0.1559, 0.6943, 0.9679], ["C", "2i", 0.1763, 0.54, 0.6177], ["C", "2i", 0.2365, 0.5664, 0.3487], ["C", "2i", 0.279, 0.471, 0.4746], ["C", "2i", 0.2974, 0.8889, 0.891], ["C", "2i", 0.3072, 0.7451, 0.9825], ["C", "2i", 0.3433, 0.3007, 0.7286], ["C", "2i", 0.4189, 0.3057, 0.4659], ["C", "2i", 0.4502, 0.2198, 0.593], ["H", "2i", 0.0648, 0.8018, 0.2662], ["H", "2i", 0.1135, 0.0773, 0.4887], ["H", "2i", 0.1041, 0.5919, 0.0156], ["H", "2i", 0.3142, 0.5088, 0.2418], ["H", "2i", 0.3688, 0.2362, 0.8305], ["H", "2i", 0.3923, 0.9653, 0.8722], ["H", "2i", 0.4112, 0.6885, 0.0496], ["H", "2i", 0.4443, 0.9072, 0.4081], ["H", "2i", 0.4995, 0.2493, 0.3587], ["O", "2i", 0.2107, 0.3107, 0.1008], ["O", "2i", 0.24, 0.036, 0.2261], ["N", "2i", 0.0648, 0.8068, 0.8723], ["N", "2i", 0.1525, 0.9263, 0.8222], ["N", "2i", 0.2108, 0.4545, 0.7422], ["S", "2i", 0.1145, 0.2034, 0.2008]], "relaxed_in": "r²SCAN+rVV10", "starting_structure": "a measured one from the Crystallography Open Database"}, "ground_state": {"method": "r²SCAN+rVV10", "program": "dft", "energy_above_hull_meV_per_atom": 300, "magnetic_order": "none"}, "notes_on_the_results": {"notes": ["Electrons, whose edge lies at Γ: 4.40 mₑ at 12° from b, 14.8 at 22° from the normal to the bc plane and 72 at 2° from the normal to the ab plane, with a harmonic mean of 9.72. Their density-of-states mass, with all bands and valleys, is 8.26 mₑ. At the edge's own wavevector, the next band lies 0.30 eV higher. Among the states within 0.1 eV of the edge, that vertical distance falls to about 0.11 eV."], "on_the_method": {"known_error": "We have no test on crystals of molecules or on bands as narrow as its electrons' and holes', whose masses depend strongly on the functional, and whose real carriers often hop as small polarons."}}, "run_times": {"this_property": ["r²SCAN+rVV10 single point with band energies, 5 runs (54 atoms, 18 k-points): from 11 s (bands at 1 k-point) to 52 s (bands at 305 k-points) on 16 vCPUs (Intel Xeon), summing to 3.2 min.", "BoltzTraP2, band interpolation and Boltzmann transport (54 atoms, 8 bands, 327 irreducible k-points): 3 s on 4 vCPUs (Intel Xeon).", "Together these used 52 vCPU-minutes."]}}